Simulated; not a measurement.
{"formula": "Y2Ni3Cu", "space_group": "P6_3/mmc", "property": "relaxed structure and formation energy", "method": {"name": "r²SCAN", "program": "dft", "known_error": "On alloys and other crystals with few anions or none in our tests, it missed measured formation enthalpies by 0.05 eV per atom and volumes by 1.5% on average. Its competing phases and elements may have used any of our builds. Put on one zero, their energies agreed within 0.13 meV per atom in nine of ten, but about one magnetic run in fifty ended in another state."}, "notes": ["A learned potential took the relaxation's first steps, and DFT finished it. No distortion of lower symmetry was looked for, except any that an order of spins or orbitals brings, so the crystal may be unstable against one.", "The hull is built from a list of measured and predicted phases of these elements, in the same method. Most of those were relaxed by a learned potential and then loosely by DFT, which in a few left the potential's cell as it was.", "In our tests the cohesive energies of 22 transition metals missed by 0.4 eV per atom on average, and a compound carries its elements' errors in proportion.", "The states at the Fermi level are averaged over about 0.1 eV.", "The formation energy is relative to hcp Y (ferromagnetic in r²SCAN, unlike the real metal; the moments lower that metal by about 40 meV per Y atom), ferromagnetic fcc Ni and fcc Cu.", "Our list of phases has no other structure of this formula, so none was compared."], "structure": {"cell": {"a": 5.139, "c": 8.124}, "sites": [["Y", "4f", "1/3", "2/3", 0.0606], ["Ni", "6h", 0.8347, 0.6694, 0.25], ["Cu", "2a", 0, 0, 0]], "relaxed_in": "r²SCAN", "before_relaxation": {"source": "a calculated one from the Alexandria database", "space_group": "P6_3/mmc", "cell": {"a": 5.179, "c": 8.225}, "sites": [["Y", "4f", "1/3", "2/3", 0.0612], ["Ni", "6h", 0.8336, 0.6672, 0.25], ["Cu", "2a", 0, 0, 0]]}}, "values": {"formation_energy_eV_per_atom": -0.316, "energy_above_hull_meV_per_atom": 25, "cohesive_energy_eV_per_atom": 4.67, "band_gap_eV": 0.0, "states_at_fermi_level_per_eV_per_atom": 0.47, "unenhanced_sommerfeld_coefficient_mJ_per_K2_per_mol_of_atoms": 1.12, "density_g_per_cm3": 7.46, "volume_Å3_per_atom": 15.48, "magnetic_order": "none", "dimensions_of_bonding": 3, "is_polar": false, "nearest_neighbours_Å": {"Ni–Cu": 2.51, "Y–Ni": 2.93}, "neighbours": {"Y": "9 Ni (3 at 2.93 and 6 at 3.00 Å), 3 Cu at 3.01 Å and 4 Y (1 at 3.08 and 3 at 3.13 Å)", "Ni": "2 Cu at 2.51 Å, 4 Ni (2 at 2.55 and 2 at 2.59 Å) and 6 Y (2 at 2.93 and 4 at 3.00 Å) [icosahedron]", "Cu": "6 Ni at 2.51 Å and 6 Y at 3.01 Å [icosahedron]"}, "lowest_mixture_of_other_formulas": [{"formula": "Y2Ni2Cu", "space_group": "Immm", "share_of_atoms": 0.509, "formation_energy_eV_per_atom": -0.338, "structure_is_from": "Alexandria"}, {"formula": "Y3Ni7Cu2", "space_group": "R-3m", "share_of_atoms": 0.39, "formation_energy_eV_per_atom": -0.337, "structure_is_from": "Alexandria"}, {"formula": "Y15Ni32", "space_group": "F-43m", "share_of_atoms": 0.102, "formation_energy_eV_per_atom": -0.371, "structure_is_from": "the Materials Project"}], "energy_above_that_mixture_meV_per_atom": 25}, "notes_on_the_results": {"notes": ["The relaxed crystal is itself among the listed phases, one from Alexandria.", "No lower state came from starting with parallel spins."]}, "run_times": {"relaxation_and_ground_state": ["The learned potential PET-OMat, first guess at the structure, which DFT may not use (12 atoms): 8 s on 4 vCPUs (AMD EPYC).", "r²SCAN single point, 5 runs (12 atoms): from 9 s (245 k-points, light settings) to 19 s (600 k-points) on 4 vCPUs (AMD EPYC), summing to 74 s.", "r²SCAN relaxation (12 atoms, 320 k-points, 5 steps): 11 s on 16 vCPUs (AMD EPYC).", "r²SCAN single point with band energies (12 atoms, 320 k-points, bands at 125 k-points): 12 s on 16 vCPUs (AMD EPYC).", "Together these used 12 vCPU-minutes."]}}